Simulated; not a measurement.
{"material": "amorphous Si₃₅B₃₄Al₃₁ oxynitride with 33% N", "family": "silicate glasses and oxynitrides", "design": {"base": "Si", "second": "Al", "second_percent": 31, "third": "B", "third_percent": 34, "fourth": null, "fourth_percent": 0, "nitrogen": 33}, "nominal_atomic_percent": {"Al": 12.72, "B": 13.95, "N": 19.46, "O": 39.52, "Si": 14.36}, "method": "One cell of this glass, which learned potentials quenched from the melt and DFT then relaxed. One cell's values scatter about the glass's. Springs kept the hot anions from pairing. So fast a quench leaves more disorder than a real glass has, and the composition may really crystallise or unmix. VASP then calculated the cells in r²SCAN+rVV10 at one k-point, without spin. A cell counts as relaxed if no force is over 0.15 eV/Å. A learned potential proposes how the ions follow a strain or a field, and directions in which it slides are pinned. That can leave one cell's modulus a fifth too high. The moduli are Voigt's averages, an upper bound. Neighbours are counted within 1.32 times the cation's usual distance to its three nearest anions, and their means are over the cations. The mean bond length averages each kind of bond's median. The formation energy is from the elements' crystals and molecules, whose runs had their own cutoff and k-meshes, with no correction. The electrons' responses are plain r²SCAN's. The spectrum is of independent electrons on a finer mesh, with the empty bands raised by HSE06's shift. Tauc's line is fitted where α is 30,000 to 200,000 per cm, and no gap is given where it ends well below the cells' lowest transitions. The index is at 633 nm, from ε∞ in a finite field, with that spectrum's dispersion.", "check_against_measurements": {"summary": "Against measurements on dense films and bulk glasses of oxides and oxynitrides, this method's mean error, and its root-mean-square error in a change, were: density 1% low and 5% (45 cases); Young's modulus 18% low and 21% (29 cases); index 1% high and 3% (34 cases); dielectric constant κ 3% low and 37% (76 cases); Tauc gap 13% low and 23% (31 cases, and 1 with no value). Over amorphous materials of all sorts, they were 1% high and 2% for 50 bond lengths, and 1% high and 13% for 53 coordination numbers. No formation energy or thermal conductivity was compared.", "properties": {"density": {"bar": "met", "least_change_taken_as_resolved": "12%"}, "Young's modulus": {"bar": "missed, with an error in a change of 21% (23% among films), against a bar of 11% and 64% for predicting no change", "least_change_taken_as_resolved": "26%"}, "refractive index": {"bar": "missed, with an error in a change of 4.1% among films, against a bar of 3.5% and 19% for predicting no change", "least_change_taken_as_resolved": "7%"}, "dielectric constant κ": {"bar": "missed, with an error in a change of 37% (45% among films), against a bar of 15% and 90% for predicting no change", "least_change_taken_as_resolved": "45%"}, "Tauc gap": {"bar": "missed, with an error in a change of 23%, against a bar of 9% and 39% for predicting no change", "least_change_taken_as_resolved": "26%"}, "mean bond length": {"bar": "missed, with an error in a change of 2.7% among films, against a bar of 2% and 22% for predicting no change", "least_change_taken_as_resolved": "4%"}, "mean coordination number": {"bar": "missed, with an error in a change of 13% (15% among films), against a bar of 10% and 69% for predicting no change", "least_change_taken_as_resolved": "17%"}}}, "caution": "Some of these results are doubtful; see the notes after them.", "atoms_in_the_cell": {"Al": 13, "B": 14, "N": 19, "O": 40, "Si": 14}, "density_g_per_cm3": 2.579, "youngs_modulus_gpa": 116.929, "mean_coordination": 3.854, "mean_bond_length_angstrom": 1.676, "formation_energy_ev_per_atom": -2.242, "bulk_modulus_gpa": 71.879, "shear_modulus_gpa": 47.576, "failures": [], "structure_from_the_learned_potential": {"cubic_cell_side_angstrom": 10.533, "positions_angstrom": {"Al": [[9.092, 7.879, 7.246], [6.808, 6.609, 4.148], [1.427, 9.461, 7.085], [3.663, 3.246, 9.904], [10.046, 10.027, 4.761], [10.41, 2.681, 4.243], [3.721, 0.868, 0.938], [1.831, 4.454, 5.231], [0.483, 7.037, 5.297], [1.038, 0.568, 1.777], [6.61, 5.056, 6.431], [1.802, 0.328, 9.592], [4.889, 6.027, 8.572]], "B": [[2.049, 0.762, 5.112], [2.905, 8.011, 9.007], [0.586, 8.628, 3.045], [9.954, 10.142, 10.201], [8.162, 2.612, 7.024], [10.251, 2.124, 0.784], [4.209, 2.18, 5.562], [6.705, 7.52, 7.25], [4.901, 3.425, 2.15], [8.615, 3.674, 10.491], [2.682, 6.853, 7.003], [8.076, 1.318, 3.986], [3.798, 4.582, 6.664], [5.827, 3.731, 4.134]], "N": [[10.05, 9.466, 6.637], [2.148, 4.374, 9.929], [6.832, 6.915, 6.0], [9.817, 6.401, 6.436], [2.632, 7.454, 10.303], [3.168, 1.541, 4.649], [0.086, 0.834, 0.158], [8.784, 7.319, 1.294], [4.758, 2.839, 0.866], [3.528, 7.17, 8.051], [8.888, 10.288, 9.153], [7.355, 3.915, 10.359], [10.183, 7.989, 3.938], [9.951, 3.396, 0.072], [1.504, 7.894, 2.258], [8.168, 4.04, 6.837], [0.103, 8.861, 10.512], [2.349, 10.112, 0.736], [4.989, 4.739, 7.303]], "O": [[6.889, 8.676, 10.374], [0.051, 5.649, 2.463], [0.466, 9.99, 3.043], [2.469, 1.646, 2.052], [6.061, 0.055, 8.64], [6.075, 3.678, 2.76], [8.709, 2.499, 4.255], [2.7, 5.626, 1.726], [3.057, 1.555, 9.833], [4.427, 5.323, 10.134], [9.297, 1.794, 7.181], [1.72, 6.041, 4.304], [0.149, 6.025, 10.343], [6.327, 6.914, 8.398], [0.009, 4.437, 8.193], [1.47, 3.445, 3.753], [1.73, 7.701, 6.458], [5.376, 2.513, 9.079], [7.647, 9.74, 1.948], [0.841, 0.492, 8.077], [7.413, 8.758, 7.537], [6.99, 1.92, 7.061], [0.668, 1.121, 4.855], [10.424, 2.035, 2.145], [9.039, 7.414, 8.932], [2.674, 5.522, 6.54], [2.22, 10.123, 5.718], [0.157, 3.977, 5.658], [6.443, 7.508, 2.603], [6.971, 1.322, 3.175], [5.083, 0.106, 1.681], [6.076, 4.962, 4.675], [2.387, 9.259, 8.628], [3.287, 3.537, 5.917], [7.036, 1.341, 0.514], [8.349, 5.964, 3.715], [3.812, 3.666, 2.962], [4.455, 1.477, 6.8], [5.375, 2.718, 4.918], [8.511, 0.145, 4.495]], "Si": [[9.381, 6.71, 2.804], [0.47, 4.534, 9.726], [9.754, 0.327, 7.727], [7.316, 8.238, 1.425], [6.258, 2.677, 10.532], [5.686, 1.437, 7.833], [7.293, 9.555, 9.049], [6.636, 0.469, 1.866], [1.732, 8.577, 0.7], [2.766, 2.531, 3.361], [9.725, 7.355, 10.352], [9.72, 4.768, 6.809], [2.922, 5.76, 0.104], [1.552, 6.228, 2.656]]}}, "structure_relaxed_by_dft": {"cubic_cell_side_angstrom": 10.507, "positions_angstrom": {"Al": [[9.095, 7.887, 7.262], [6.73, 6.582, 4.11], [1.44, 9.457, 7.081], [3.678, 3.247, 9.845], [10.048, 10.017, 4.76], [10.362, 2.686, 4.165], [3.716, 0.892, 0.921], [1.804, 4.441, 5.235], [0.487, 7.024, 5.305], [1.052, 0.584, 1.788], [6.556, 5.045, 6.399], [1.818, 0.328, 9.574], [4.897, 5.999, 8.559]], "B": [[2.04, 0.771, 5.076], [2.929, 8.004, 8.987], [0.601, 8.601, 3.043], [9.934, 10.126, 10.2], [8.131, 2.608, 6.99], [10.203, 2.136, 0.818], [4.217, 2.128, 5.522], [6.68, 7.484, 7.198], [4.925, 3.42, 2.129], [8.597, 3.71, 10.482], [2.678, 6.839, 7.008], [8.029, 1.29, 4.009], [3.772, 4.548, 6.659], [5.834, 3.686, 4.111]], "N": [[10.04, 9.459, 6.638], [2.155, 4.364, 9.874], [6.718, 6.905, 5.94], [9.765, 6.405, 6.426], [2.65, 7.441, 10.281], [3.166, 1.532, 4.602], [0.065, 0.846, 0.2], [8.759, 7.289, 1.3], [4.764, 2.839, 0.843], [3.556, 7.167, 8.029], [8.865, 10.258, 9.137], [7.337, 3.948, 10.326], [10.168, 7.97, 3.933], [9.932, 3.408, 0.1], [1.517, 7.865, 2.26], [8.115, 4.035, 6.814], [0.116, 8.842, 10.502], [2.351, 10.099, 0.749], [4.961, 4.696, 7.299]], "O": [[6.847, 8.629, 10.335], [0.043, 5.628, 2.484], [0.497, 9.971, 3.054], [2.465, 1.689, 2.02], [6.027, 0.021, 8.616], [6.111, 3.626, 2.738], [8.654, 2.485, 4.253], [2.682, 5.588, 1.717], [3.064, 1.559, 9.789], [4.427, 5.306, 10.118], [9.287, 1.815, 7.173], [1.732, 6.035, 4.311], [0.178, 6.022, 10.325], [6.352, 6.849, 8.358], [10.485, 4.431, 8.176], [1.469, 3.464, 3.731], [1.719, 7.692, 6.475], [5.393, 2.493, 9.04], [7.641, 9.706, 1.91], [0.846, 0.512, 8.081], [7.408, 8.724, 7.502], [6.986, 1.864, 7.023], [0.663, 1.15, 4.834], [10.389, 2.05, 2.193], [9.013, 7.406, 8.936], [2.638, 5.501, 6.57], [2.197, 10.101, 5.687], [0.123, 3.981, 5.625], [6.376, 7.477, 2.562], [6.91, 1.255, 3.209], [5.072, 0.104, 1.639], [6.023, 4.932, 4.643], [2.406, 9.257, 8.615], [3.267, 3.528, 5.879], [7.052, 1.366, 0.533], [8.294, 5.962, 3.721], [3.846, 3.678, 2.958], [4.435, 1.442, 6.771], [5.38, 2.677, 4.903], [8.493, 0.123, 4.516]], "Si": [[9.344, 6.694, 2.819], [0.471, 4.524, 9.7], [9.73, 0.347, 7.72], [7.282, 8.2, 1.405], [6.27, 2.69, 10.493], [5.677, 1.406, 7.798], [7.276, 9.513, 9.018], [6.622, 0.459, 1.857], [1.741, 8.559, 0.707], [2.769, 2.565, 3.335], [9.714, 7.344, 10.349], [9.664, 4.769, 6.786], [2.915, 5.744, 0.099], [1.55, 6.201, 2.659]]}}, "notes_on_the_results": {"known_limit": "Over the 6 cells of amorphous Si₃₅B₃₄Al₃₁ oxynitride with 33% N, 7 of the 83 B atoms have only two neighbours. The learned potential's fast quench often leaves such atoms, so boron's coordination here, and the properties that depend on it, needn't be a real glass's."}, "run_times": ["melt and quench on the learned potential PET-MAD-S 1.6 (with VASP's single points, to correct its pressure), 6 runs (95 to 100 atoms): 10,818 to 11,290 s each on 4 vCPUs (AMD EPYC).", "r²SCAN+rVV10 relaxation in VASP, 6 runs (95 to 100 atoms): 221 to 497 s each on 16 vCPUs (AMD EPYC).", "r²SCAN response to a field in VASP, 4 runs (95 to 100 atoms): 501 to 1,860 s each on 16 vCPUs (AMD EPYC, Intel Xeon).", "r²SCAN+rVV10 force constants in VASP, 4 runs (95 to 100 atoms): 443 to 1,214 s each on 16 vCPUs (AMD EPYC).", "r²SCAN+rVV10 elastic constants in VASP, 6 runs (95 to 100 atoms): 555 to 897 s each on 16 vCPUs (AMD EPYC, Intel Xeon).", "HSE06 levels in VASP, 4 runs (95 to 100 atoms): 84 to 126 s each on 16 vCPUs (AMD EPYC, Intel Xeon).", "r²SCAN optical spectrum in VASP, 4 runs (95 to 100 atoms): 283 to 681 s each on 16 vCPUs (AMD EPYC, Intel Xeon)."]}